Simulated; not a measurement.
{"fragment": "CCCHCCF2", "formula": "C5HF2", "face": "θ-CuAl₂(001)", "about": "Part of a network of reactions for the thermal atomic layer deposition of CuAl2 on itself. The slab was cut from the crystal at rev-vdW-DF2's lattice (a = 6.044, c = 4.870 Å), and is 7.1 Å thick, with its lowest 55% of atoms held and Al outermost. In rev-vdW-DF2 it had the lowest surface energy of 29 endings of 9 low-index faces that aren't polar, each in its smallest cell, at chemical potentials midway between those of the film's equilibria with its two neighbouring solids. In rev-vdW-DF2's tests of this slab with Cl, CO and an adatom, a finer k-mesh than the energies' moved an energy of adsorption by up to 0.07 eV (5.8%), a wider cell (where the site was the same) by 0.02 eV (1.8%), and more held layers by 0.10 eV (8.0%), where the percentages are of those energies' mean size. The film is taken to be this form of the crystal, though it may grow in another, or be amorphous.", "method": "Plane-wave PAW DFT. rev-vdW-DF2 made the structures and vibrations, from starts that learned potentials proposed, and r²SCAN+rVV10, optB88-vdW and RPBE are single points on those structures. optB88-vdW is close kin to rev-vdW-DF2, so their agreement shows little, and RPBE has no dispersion, so it binds large fragments too weakly. A star marks what is adsorbed. Each fragment is alone in its cell on a clean face, where a film that grows is crowded and rough. Energies are electronic, with no zero-point energy unless they say so. The slab is Al64Cu24, with its lowest 48 atoms held, in a cell of 1.46 nm² by 25 Å, with a dipole correction. Its k-mesh is 3×3 for structures and 3×3 for energies, which are extrapolated from a Gaussian smearing of 0.2 eV. Each energy had a search for lower electronic states. rev-vdW-DF2's also tested for a magnet, and the other methods have spin only where it found one. Free molecules and solids were relaxed in rev-vdW-DF2 too, in cells and meshes of their own, and each method has one cutoff for them and the slab. Atoms count as bonded within 1.22 times the sum of their covalent radii plus 0.1 Å, and hollows of different stacking aren't told apart. Wavenumbers are with the slab held still, so by the reduced mass the stretch of a bond to one of its atoms is too low, by up to about half where that atom is much the lighter.", "search": "The learned potential PET-MAD relaxed 112 starts, which were made by docking it at random sites. It then tried 96 changes to the lowest. Another learned potential relaxed 144 more starts. DFT relaxed 5 of the proposed structures.", "known_errors": ["Against 9 binding energies of H, O and small molecules on Ru, Rh and Ir, derived from measurements, the mean absolute error was 0.33 eV (29% of the mean size) in rev-vdW-DF2, 0.49 (43%) in r²SCAN+rVV10, 0.33 (29%) in optB88-vdW and 0.29 (25%) in RPBE. In rev-vdW-DF2, all of them were too strong. RPBE's error is mostly that of NH₃ and two alkanes, which it binds too weakly or not at all. In rev-vdW-DF2, 7 differences between them of over 0.2 eV (0.61 on average) were 25% off, and 100% had the right sign. So rev-vdW-DF2 missed our pass mark (0.2 eV and 25%, with differences under 50% off and 85% right in sign). Trends between faces are barely tested. No measured case had a halogen, a precursor or a large ligand, or was on Mo or a compound.", "A random 75 early fragments were searched again, about three times as hard and from another seed. In rev-vdW-DF2 that found a state over 0.1 eV lower (3% of a mean formation energy) in 6 of them, by at most 0.8 eV. The larger ones among them had had about 50 to 65 starts on PET-MAD, where later ones have 112."], "first_starts_that_became_something_else_on_PET-MAD": {"CCCHCCF* + F*": 47, "CCCHCC* + 2 F*": 8, "cyclo[CCCH(CCF)]* + F*": 1, "cyclo[C(CF2)CCCH]*": 1}, "formation_energy_eV": {"reaction": "5 CH4(g) + 2 HF(g) → CCCHCCF2* + 10.5 H2(g)", "rev-vdW-DF2": 7.92, "r²SCAN+rVV10": 8.71, "optB88-vdW": 7.67, "RPBE": 9.69, "range": "2.02 eV, 24% of their mean size (1.04 eV without RPBE)", "signs": "agree"}, "in_rev-vdW-DF2": {"bonded": "C to 2 Al and 1 Cu (×2); C to 1 Al (×2); C to 2 Al", "bonds_to_the_slab_Å": {"C1–Al(s)": [1.97, 2.02], "C1–Cu(s)": [2.09], "C2–Al(s)": [2.04, 2.47], "C2–Cu(s)": [2.26], "C3–Al(s)": [2.17], "C5–Al(s)": [2.02, 2.13], "C6–Al(s)": [2.08]}, "own_bonds_Å": {"C1–C2": 1.43, "C2–C3": 1.45, "C3–H4": 1.1, "C3–C5": 1.43, "C5–C6": 1.5, "C6–F7": 1.4, "C6–F8": 1.41}, "bader_charge_e": -4.17, "bader_charges_e": {"C1": -1.45, "C2": -0.75, "C3": -0.26, "H4": 0.07, "C5": -1.0, "C6": 0.49, "F7": -0.64, "F8": -0.64}, "work_function_eV": {"clean": 4.06, "with_it": 4.55}, "d_band_centre_of_the_bonded_atoms_when_clean_eV": -3.8, "largest_move_of_a_slab_atom_Å": 0.46, "poses_and_their_eV_above_it_on_the_structures_mesh": [["C to 2 Al and 1 Cu (×2); C to 1 Al (×2); C to 2 Al", 0.0], ["C to 3 Al; C to 1 Al (×2); C to 2 Al", 0.19], ["C to 2 Al and 1 Cu; C to 2 Al; C to 1 Al (×2)", 0.36], ["C to 2 Al and 1 Cu; C to 1 Al (×3); C to 2 Al", 0.4]], "structure_Å": "C1 0.00 0.00 0.90; C2 1.35 -0.47 1.06; C3 2.41 0.24 1.74; H4 2.13 0.96 2.52; C5 3.79 0.10 1.42; C6 4.82 1.03 1.98; F7 4.27 1.93 2.90; F8 5.78 0.31 2.72; Cu(s) 0.72 -0.02 -1.07; Al(s) -1.55 -1.01 0.21; Al(s) -0.45 1.90 0.39; Al(s) 1.70 -2.27 0.18; Al(s) 2.83 1.03 -0.24; Al(s) 4.69 -1.09 0.06; Al(s) 5.68 1.96 0.33"}, "run_times": ["a search for a fragment's poses with the learned potential PET-MAD (96 atoms): 1,090 s on 16 vCPUs (AMD EPYC).", "relaxations with a learned potential, and not DFT (96 atoms): 45 s on one shared H100.", "rev-vdW-DF2 relaxation of a slab, 6 runs (88 to 96 atoms): 45 to 383 s each on 16 vCPUs (AMD EPYC).", "rev-vdW-DF2 single point on a slab, with a search for lower electronic states, 3 runs (88 to 96 atoms): 29 to 331 s each on 16 vCPUs (AMD EPYC).", "r²SCAN+rVV10 single point on a slab, with a search for lower electronic states, 2 runs (88 to 96 atoms): 112 to 144 s each on 16 vCPUs (AMD EPYC).", "optB88-vdW single point on a slab, with a search for lower electronic states, 2 runs (88 to 96 atoms): 32 to 78 s each on 16 vCPUs (AMD EPYC).", "RPBE single point on a slab, with a search for lower electronic states, 2 runs (88 to 96 atoms): 34 to 120 s each on 16 vCPUs (AMD EPYC, Intel Xeon).", "rev-vdW-DF2 force constants of an adsorbate by finite differences in the DFT code, 2 runs (96 atoms): 831 to 1,286 s each on 16 vCPUs (AMD EPYC)."]}